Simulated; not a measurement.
{"formula": "Nd2Ti2O5S2", "space_group": "I4/mmm", "property": "relaxed structure and formation energy", "method": {"name": "r²SCAN", "program": "our DFT code", "known_error": "On compounds of trivalent lanthanides with 4f in the core in our tests, it missed measured volumes by 1.5% and five formation enthalpies by 0.1 eV per atom on average. Its competing phases and elements may have used any of our builds. Put on one zero, their energies agreed within 0.13 meV per atom in nine of ten, but about one magnetic run in fifty ended in another state."}, "notes": ["A learned potential took the relaxation's first steps, and DFT finished it. No distortion of lower symmetry was looked for, except any that an order of spins or orbitals brings, so the crystal may be unstable against one.", "The hull is built from a list of measured and predicted phases of these elements, in the same method. Most of those were relaxed by a learned potential and then loosely by DFT, which in a few left the potential's cell as it was.", "A label such as O1 counts that element's sites, in the structure's order.", "Our list of phases has no other structure of this formula, so none was compared.", "Nd is calculated as trivalent, with its 4f electrons held in the core, so their moment and levels are left out. Its PAW file is pslibrary's, regenerated with an added f projector that was set by agreement with VASP.", "Holding 4f in the core leaves false steps in formation energy from one lanthanide to the next. In our tests against measurement, and relative to La₂O₃, the sesquioxides in plain r²SCAN are bound too weakly by 0.4 eV for each Pr, 0.25 for Nd and 0.1 for Sm, and too strongly by up to 0.1 for Tb to Er and 0.2 for Tm. Gd's and Lu's, with 4f in the valence, are 0.15 and 0.2 too weak on that scale. The steps are smaller in alloys. The energy above the hull mostly cancels these steps. A frozen 4f shell overstates the lanthanides' contraction. In our r²SCAN tests against measured cells, insulators' volumes were typically 2% too large with Pr or Nd and 1 to 2% too small with Dy to Tm, against 0.5% too large with Y, La or Lu.", "The gap in r²SCAN is typically 20 to 30% too narrow, by our tests."], "structure": {"cell": {"a": 3.847, "c": 23.306}, "sites": [["Nd", "4e", 0, 0, 0.3349], ["Ti", "4e", 0, 0, 0.0769], ["O", "2a", 0, 0, 0], ["O", "8g", 0, 0.5, 0.0958], ["S", "4e", 0, 0, 0.2032]], "relaxed_in": "r²SCAN", "before_relaxation": {"source": "a measured one from the Crystallography Open Database", "space_group": "I4/mmm", "cell": {"a": 3.849, "c": 23.064}, "sites": [["Nd", "4e", 0, 0, 0.3342], ["Ti", "4e", 0, 0, 0.0776], ["O", "2a", 0, 0, 0], ["O", "8g", 0, 0.5, 0.0969], ["S", "4e", 0, 0, 0.2031]]}}, "values": {"formation_energy_eV_per_atom": -3.163, "energy_above_hull_meV_per_atom": 0, "band_gap_eV": 1.2, "gap_is_direct": true, "least_direct_gap_eV": 1.2, "density_g_per_cm3": 5.09, "volume_Å3_per_atom": 15.68, "magnetic_order_without_4f_moments": "none", "dimensions_of_bonding": 3, "is_polar": false, "nearest_neighbours_Å": {"Ti–O": 1.79, "Nd–O": 2.51, "Nd–S": 2.86}, "neighbours": {"Nd": "4 O at 2.51 Å and 5 S (4 at 2.86 and 1 at 3.07 Å)", "Ti": "5 O (1 at 1.79 and 4 at 1.97 Å) and 1 S at 2.94 Å [TiO₅S octahedron, uneven bonds, angles 77 to 103°]", "O1": "2 Ti at 1.79 Å (180° apart)", "O2": "2 Ti at 1.97 Å (154° apart) and 2 Nd at 2.51 Å", "S": "5 Nd (4 at 2.86 and 1 at 3.07 Å) and 1 Ti at 2.94 Å"}, "shortest_distances_of_other_pairs_Å": {"Nd–Ti": 3.41, "Ti–Ti": 3.59, "Nd–Nd": 3.85}, "lowest_mixture_of_other_formulas": [{"formula": "Nd2Ti4O11", "space_group": "C2/c", "share_of_atoms": 0.515, "formation_energy_eV_per_atom": -3.508, "structure_is_from": "the Materials Project"}, {"formula": "Nd2S3", "space_group": "Pnma", "share_of_atoms": 0.303, "formation_energy_eV_per_atom": -2.39, "structure_is_from": "the Materials Project"}, {"formula": "TiO2", "space_group": "I4_1/amd", "share_of_atoms": 0.182, "formation_energy_eV_per_atom": -3.326, "structure_is_from": "the Materials Project"}], "energy_above_that_mixture_meV_per_atom": -27}, "measured": ["Measured at an unlisted temperature: a = 3.849 Å and c = 23.064 Å (Goga et al., Chemical Communications, 1999; COD 7110441). The relaxed volume is 0.9% larger. In the measured cell, the relaxed fractional coordinates put every atom within 0.03 Å of its measured place."], "notes_on_the_results": {"notes": ["Through its 4 O and 5 S, Nd shares faces with 4 Nd and 4 Ti, edges with 4 Nd, and corners with 4 Nd and 1 Ti. Through its 5 O and 1 S, Ti shares faces with 4 Nd, and corners with 1 Nd and 5 Ti (Ti–O–Ti 154 to 180°).", "The formation energy is relative to double hcp Nd, ω-Ti (lower in r²SCAN than its usual form), O₂ molecules and orthorhombic S₈.", "The TiO₂ in the mixture lies 14 meV per atom below its usual form, which is in space group P4_2/mnm (COD 9001681).", "The relaxed crystal is itself among the listed phases, one from the Materials Project, and the Materials Project or the COD lists a sample in its space group.", "No moments survive from a start with parallel spins.", "The band gap is direct, at Γ. The valence bands are as high at the zone-boundary point k = (0, 0, 1), to within 0.01 eV. Here k is in the reciprocal axes of the conventional cell."]}, "run_times": {"relaxation_and_ground_state": ["The learned potential PET-OMat, first guess at the structure, which DFT may not use (11 atoms): 10 s on 4 vCPUs (AMD EPYC).", "Our DFT code, r²SCAN single point, 2 runs (11 atoms): 12 s (49 k-points, spin-polarised) and 12 s (256 k-points) on 4 vCPUs (AMD EPYC).", "Our DFT code, r²SCAN relaxation (11 atoms, 49 k-points, 6 steps): 11 s on 4 vCPUs (AMD EPYC).", "Our DFT code, r²SCAN single point with band energies, 2 runs (11 atoms, 49 k-points): 6 s (bands at 6 k-points) and 9 s (bands at 48 k-points) on 4 vCPUs (AMD EPYC).", "Together these used 4.0 vCPU-minutes."]}}